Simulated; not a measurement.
{"formula": "La2IrAu3Al4", "space_group": "P-4m2", "property": "relaxed structure and formation energy", "method": {"name": "r²SCAN", "program": "our DFT code", "known_error": "On alloys and other crystals with few anions or none in our tests, it missed measured formation enthalpies by 0.05 eV per atom and volumes by 1.5% on average. Its competing phases and elements may have used any of our builds. Put on one zero, their energies agreed within 0.13 meV per atom in nine of ten, but about one magnetic run in fifty ended in another state."}, "notes": ["A learned potential took the relaxation's first steps, and DFT finished it. No distortion of lower symmetry was looked for, except any that an order of spins or orbitals brings, so the crystal may be unstable against one.", "The values with spin–orbit coupling rest on a further run, with no atom moved. All the others leave it out. In our tests on six compounds, our DFT code and VASP differed by 0.01 eV per atom on average in the coupling's effect on the formation energy.", "The hull is built from a list of measured and predicted phases of these elements, in the same method. Most of those were relaxed by a learned potential and then loosely by DFT, which in a few left the potential's cell as it was.", "In our tests the cohesive energies of 22 transition metals missed by 0.4 eV per atom on average, and a compound carries its elements' errors in proportion.", "The states at the Fermi level are averaged over about 0.1 eV.", "A label such as Au1 counts that element's sites, in the structure's order.", "The formation energy is relative to double hcp La, fcc Ir, fcc Au and fcc Al.", "Our list of phases has no other structure of this formula, so none was compared."], "structure": {"cell": {"a": 4.388, "c": 10.514}, "sites": [["La", "2g", 0, 0.5, 0.2469], ["Ir", "1a", 0, 0, 0], ["Au", "1b", 0.5, 0.5, 0], ["Au", "2g", 0, 0.5, 0.6341], ["Al", "1c", 0.5, 0.5, 0.5], ["Al", "1d", 0, 0, 0.5], ["Al", "2g", 0, 0.5, 0.8785]], "relaxed_in": "r²SCAN", "before_relaxation": {"source": "a calculated one from the Alexandria database", "space_group": "P-4m2", "cell": {"a": 4.406, "c": 10.58}, "sites": [["La", "2g", 0, 0.5, 0.2456], ["Ir", "1a", 0, 0, 0], ["Au", "1b", 0.5, 0.5, 0], ["Au", "2g", 0, 0.5, 0.6345], ["Al", "1c", 0.5, 0.5, 0.5], ["Al", "1d", 0, 0, 0.5], ["Al", "2g", 0, 0.5, 0.8776]]}}, "values": {"formation_energy_eV_per_atom": -0.832, "energy_above_hull_meV_per_atom": 45, "cohesive_energy_eV_per_atom": 4.79, "band_gap_eV": 0.0, "states_at_fermi_level_per_eV_per_atom": 0.52, "unenhanced_sommerfeld_coefficient_mJ_per_K2_per_mol_of_atoms": 1.22, "density_g_per_cm3": 9.59, "volume_Å3_per_atom": 20.24, "magnetic_order": "none", "formation_energy_with_spin_orbit_eV_per_atom": -0.858, "band_gap_with_spin_orbit_eV": 0.0, "states_at_fermi_level_with_spin_orbit_per_eV_per_atom": 0.53, "dimensions_of_bonding": 3, "is_polar": false, "nearest_neighbours_Å": {"Au–Al": 2.54, "Ir–Al": 2.54, "La–Au": 3.35}, "neighbours": {"La": "6 Au (4 at 3.35 and 2 at 3.40 Å), 8 Al (4 at 3.37 and 4 at 3.45 Å) and 2 Ir at 3.40 Å", "Ir": "4 Al at 2.54 Å, 4 Au at 3.10 Å and 4 La at 3.40 Å [distorted cuboctahedron]", "Au1": "4 Al at 2.54 Å, 4 Ir at 3.10 Å and 4 La at 3.40 Å [distorted cuboctahedron]", "Au2": "5 Al (1 at 2.57 and 4 at 2.61 Å) and 4 La at 3.35 Å", "Al1 and Al2": "4 Au at 2.61 Å, 4 Al at 3.10 Å and 4 La at 3.45 Å [distorted cuboctahedron]", "Al3": "2 Ir at 2.54 Å, 3 Au (2 at 2.54 and 1 at 2.57 Å) and 4 La at 3.37 Å"}, "lowest_mixture_of_other_formulas": [{"formula": "LaAu2Al2", "space_group": "P4/nmm", "share_of_atoms": 0.536, "formation_energy_eV_per_atom": -0.83, "structure_is_by_analogy": true}, {"formula": "La2Ir3Al9", "space_group": "Cmcm", "share_of_atoms": 0.2, "formation_energy_eV_per_atom": -0.887, "structure_is_from": "the Materials Project"}, {"formula": "La3Au4", "space_group": "R-3", "share_of_atoms": 0.15, "formation_energy_eV_per_atom": -0.904, "structure_is_by_analogy": true}, {"formula": "IrAl", "space_group": "Pm-3m", "share_of_atoms": 0.114, "formation_energy_eV_per_atom": -1.037, "structure_is_from": "the Materials Project"}], "energy_above_that_mixture_meV_per_atom": 45}, "notes_on_the_results": {"notes": ["No lower state came from starting with parallel or opposed spins."]}, "run_times": {"relaxation_and_ground_state": ["The learned potential PET-MAD, first guess at the structure, which DFT may not use (10 atoms): 13 s on 4 vCPUs (AMD EPYC).", "Our DFT code, r²SCAN single point, 8 runs (10 atoms): from 11 s (196 k-points, light settings) to 29 s (192 k-points, spin-polarised, light settings) on 4 vCPUs (AMD EPYC), summing to 2.8 min.", "Our DFT code, r²SCAN single point, 4 runs (20 atoms, spin-polarised, light settings): from 18 s (98 k-points) to 29 s (96 k-points) on 16 vCPUs (AMD EPYC), summing to 90 s.", "Our DFT code, r²SCAN relaxation (10 atoms, 196 k-points, 4 steps): 11 s on 16 vCPUs (AMD EPYC).", "Our DFT code, r²SCAN single point with band energies (10 atoms, 256 k-points, bands at 121 k-points): 24 s on 16 vCPUs (AMD EPYC).", "Our DFT code, r²SCAN single point with density of states (10 atoms, 147 k-points, 1,176-point k-mesh for the density of states): 12 s on 16 vCPUs (AMD EPYC).", "Our DFT code, r²SCAN+SOC single point with density of states (10 atoms, 147 k-points, 1,176-point k-mesh for the density of states): 40 s on 16 vCPUs (AMD EPYC).", "Together these used 59 vCPU-minutes."]}}